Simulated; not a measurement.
{"formula": "LiYI4", "space_group": "P2/m", "property": "spin–orbit splittings at the band edges", "method": {"name": "r²SCAN with spin–orbit coupling", "program": "dft", "known_error": "In our tests on 11 semiconductors with no atom heavier than tellurium, r²SCAN's split-off energies were typically 5% under the measured ones (in Carrier and Wei, arXiv:cond-mat/0403409), while its gaps are usually too narrow, and its spin splittings have had only one test against measurement (Sakano et al., arXiv:1205.3005)."}, "notes": ["The bands, and so the gap, were made self-consistent with spin–orbit coupling, with no atom moved.", "The crystal has an inversion, which with time reversal keeps every level twofold, so no band's spins are split.", "The remaining notes are on the crystal's structure and ground state.", "The gap of a halide in r²SCAN+rVV10 is typically 25 to 35% too narrow, by our tests.", "With spin–orbit coupling a gap in r²SCAN+rVV10 is usually too narrow, so it needn't be nearer the real one than the gap without."], "caution": "Some of these results are doubtful; see the notes after them.", "structure": {"cell": {"a": 7.384, "b": 4.311, "c": 7.351, "beta": 108.86}, "sites": [["Li", "1a", 0, 0, 0], ["Y", "1e", 0.5, 0.5, 0], ["I", "2m", 0.2533, 0, 0.7424], ["I", "2n", 0.2414, 0.5, 0.2382]], "relaxed_in": "r²SCAN+rVV10", "starting_structure": "a calculated one from the Alexandria database"}, "values": {"r²SCAN_gap_without_the_coupling_eV": 2.46, "r²SCAN_gap_with_the_coupling_eV": 2.16, "valence_top_at": "Γ", "conduction_bottom_at": "Γ", "valence_spin_splitting_meV": 0, "valence_spin_splitting_coefficient_α_eV_Å": 0, "conduction_spin_splitting_meV": 0, "conduction_spin_splitting_coefficient_α_eV_Å": 0}, "ground_state": {"method": "r²SCAN+rVV10", "program": "dft", "energy_above_hull_meV_per_atom": 10, "magnetic_order": "none"}, "notes_on_the_results": {"notes": ["Without the coupling, the valence edge at Γ has three levels within 130 meV. With it, the second pair of levels there lies 88 meV lower than the first, and the third 387 meV lower. The closest fit to one threefold level has a split-off energy of 328 meV. That doesn't count as a value, since without the coupling another level lies only 153 meV beyond them, and may be among those pairs.", "Without the coupling, the conduction edge isn't a threefold level that lies clear of the other bands, so it gets no split-off energy."]}, "run_times": {"this_property": ["r²SCAN single point, 2 runs (6 atoms): 7 s (48 k-points) and 9 s (180 k-points) on 4 vCPUs.", "r²SCAN single point with band energies, 3 runs (6 atoms, 48 k-points): from 6 s (bands at 8 k-points) to 25 s (bands at 111 k-points) on 4 vCPUs, summing to 41 s.", "r²SCAN+SOC single point with band energies (6 atoms, 48 k-points, with a search for the band edges over many further k-points): 12 s on 16 vCPUs (Intel Xeon).", "Together these used 7.0 vCPU-minutes."]}}